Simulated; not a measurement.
{"formula": "CaPd4As2", "space_group": "Cmmm", "property": "plasma frequency and Fermi velocity", "method": {"name": "r²SCAN", "program": "The DFT code and BoltzTraP2 26.3.1", "known_error": "In our tests on 28 metals, its plasma frequencies missed the measured ones by 13% in the median and were mostly too high, most of all in the magnets Fe and FeSn, at 1.7 and 2.6 times the measured."}, "notes": ["BoltzTraP2 interpolated the bands from 285 irreducible k-points. The sums over the Fermi surface are at 300 K, without spin–orbit coupling. The plasma frequency is Drude's, unscreened. All electrons are taken to have one mean free path λ, which isn't calculated. Correlations that make electrons heavier are left out."], "caution": "The crystal's structure or ground state is in some doubt; see the notes after the results.", "structure": {"cell": {"a": 4.335, "b": 13.187, "c": 4.355}, "sites": [["Ca", "2a", 0, 0, 0], ["Pd", "4i", 0, 0.3213, 0], ["Pd", "4j", 0, 0.1807, 0.5], ["As", "4j", 0, 0.4044, 0.5]], "relaxed_in": "r²SCAN", "starting_structure": "a calculated one from the Alexandria database"}, "values": {"plasma_frequency_eV": 4.12, "rms_fermi_velocity_1e5_m_per_s": 5.49, "resistivity_times_mean_free_path_1e-16_ohm_m2": 17.0, "lowest_plasma_frequency_eV": 4.02, "highest_plasma_frequency_eV": 4.18, "resistivity_times_mean_free_path_along_best_axis_1e-16_ohm_m2": 15.3, "resistivity_times_mean_free_path_along_worst_axis_1e-16_ohm_m2": 19.5}, "ground_state": {"method": "r²SCAN", "program": "dft", "energy_above_hull_meV_per_atom": 49, "magnetic_order": "none"}, "notes_on_the_results": {"notes": ["The plasma frequency is 4.18 eV along a, 4.17 along b and 4.02 along c, with a root mean square of 4.12. On their own k-mesh, these sums have 0.38 states per eV and atom at the Fermi level.", "The resistivity times λ is 15.3 × 10⁻¹⁶ Ω m² along c, 16.7 along a and 19.5 along b, with a harmonic mean of 17.0.", "The remaining notes are on the crystal's structure and ground state.", "The crystal lies 49 meV per atom above another structure of this formula, one from Alexandria in space group P4_2/mnm."]}, "run_times": {"this_property": ["r²SCAN single point with band energies (7 atoms, 324 k-points, bands at 116 k-points): 24 s on 4 vCPUs (Intel Xeon).", "r²SCAN single point with band energies, 2 runs (7 atoms, 324 k-points): 8 s (bands at 320 k-points) and 11 s (bands at 285 k-points) on 16 vCPUs.", "BoltzTraP2, band interpolation and Boltzmann transport, 2 runs (7 atoms, 5 bands): 10 s (116 irreducible k-points) and 10 s (285 irreducible k-points) on 4 vCPUs (AMD EPYC).", "Together these used 8.0 vCPU-minutes."]}}